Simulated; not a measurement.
{"film": "amorphous In–Ga–Zn oxide (In:Ga:Zn = 2:1:1)", "defect": "one F in place of an O", "series": "F atoms in place of O in amorphous In–Ga–Zn oxide (In:Ga:Zn = 2:1:1), from site to site", "method": "Plane-wave PAW DFT in our DFT code, at the one k-point (¼, ¼, ¼) and at the film's own fixed lattice. r²SCAN found the structures, with the middle of a smooth cutoff at 330 eV in the searches and then at 540 eV. HSE06, DD-PBE0 and HISS are single points at those structures, at 510 eV. DD-PBE0 has 1/ε∞ = 0.267 of exact exchange, by the film's calculated ε∞, and HISS is a double range-separated hybrid. An even number of electrons was relaxed without spin, and then tested for a lower magnetic state in r²SCAN, but not in the hybrids. \"HSE06, relaxed\" is no single point, but has each structure converged again in HSE06. At each charge DFT relaxed starting structures about the site. Where a first round of those gave a form of the wanted sort, with an even number of electrons, a learned potential proposed more. The lowest form of that sort was taken, which needn't be the lowest in the cell. Where hops were searched, it then settled, step by step, into any lower minimum that it reaches with its charge kept, either over less than 0.2 eV or, if that minimum is no hop away, by a way no higher than its lowest hop. The film wasn't annealed about it. At +1 it's the ion F⁻ at the chosen O's site, or within 2.5 Å of it. At −1, r²SCAN searched for a form that traps two further electrons on metals, of which one lies within 4.2 Å of that site or of the ion. Where there is none, or the level (+1/−1) lies over the conduction edge, it's a shallow donor as far as this search shows, and any such trap is at most metastable. Its starts had the ion at or beside its site, so that form and level are for an ion that has had no time to diffuse away. Parting into a neutral vacancy and a distant ion is often lower, and is estimated apart, where both were calculated. That adds the vacancy's formation energy to that of the added ion that is its cell's lowest in r²SCAN, with no interaction or barrier. Charge 0 wasn't searched, since all three traps of one electron that we tested gave it to the band in a larger cell. A formation energy has the Fermi level at the same method's conduction edge, counts F from ½F₂ and O from ½O₂ at rest, and has Kumagai and Oba's correction for a charge's images. A level (q/q′) is the Fermi level at which those charges' lowest forms tie. Unless they say otherwise, levels are counted from the same method's conduction edge in the perfect cell, with its atoms at rest, so a positive one is in the band. The valence edge is that cell's highest filled level, and a level under it means that the holes would rather be in the band. Two charges' forms may lie at different places, and what is calculated from both then includes the energy of that move. The edges are from a 2×2×2 mesh through Γ. Electrons that spread over more than a quarter of the atoms are the band's, and give no value. Atoms' charges and spins, lengths and harmonic wavenumbers are r²SCAN's, the last with all but the defect's own atoms held. A free energy adds the ideal gases, those atoms' modes and an O₂'s spin states, less the chosen O's three modes for each O of the film that those atoms include or replace, and no other change in the film's vibrations or edges. To see whether the glass itself had relaxed, each of r²SCAN's forms was undone and relaxed, which can miss a gain. A form one hop away wasn't, and may include one. It's the end of a hop that was recorded, and others may end lower. In, Ga and Zn count as bonded to O, F or N within 2.65, 2.35 and 2.5 Å, and to Cl within 0.35 more. Two anions are bonded within 2.1 Å, or 2.3 with Cl. A metal's count of O leaves out an added O₂. Its bond to O is broken or made if it passes that length by 0.15 Å on both sides. Coordinates are in Å from the middle of the defect's anions, or from the O that has most of a lone hole, as are a form's distances to the chosen site and to other forms. The film's change leaves out any atom that is added or taken out, with its bonds.", "film's_making": "The film is modelled by 8 cubic, periodic and stoichiometric cells of 171 atoms, with no surface and no hydrogen of their own. A learned potential cooled each from a melt, at 10 K/ps from 1,900 to 700 K, at no pressure. r²SCAN relaxed the cells to zero pressure, though a cube keeps a shear stress of about 1 GPa, and aged them: it put a vacancy (neutral, and +2) or a proton at each O, or a hydride beside each metal atom, relaxed, undid that and relaxed again, and kept any form that was over 0.04 eV lower with no O–O or metal–metal bond. A wider search can still find lower ones. A sputtered or ALD film isn't made so, and its structure may differ.", "known_errors": "At 30 sites of ten such defects in three compositions, r²SCAN's search was repeated with up to twice the starts and other random shakes. Of their 55 forms, 51 kept their energy within 0.05 eV. The other four differed by 0.3 to 0.5 eV (20 to 35% of r²SCAN's mean gap), two each way, so a search can miss a lower form. The two that fell were among the five traps beside F or Cl, so the level (+1/−1) may well be too high, there by 0.15 eV. In cells four times as large, relaxed again in r²SCAN at the lower cutoff and with no new search, 55 formation energies moved by 0.13 eV, and 39 levels by 0.12 (root mean squares; both about 9% of that gap). Those of charged added O, of two holes and of two trapped electrons moved by up to 0.5. At the same structures, 16 r²SCAN levels differed in VASP by 0.04 eV, and 47 formation energies by 0.08 (root mean squares; 3 and 6% of that gap). From each method's conduction edge, 27 two-electron levels of added O, and of N, F or Cl in an O's place, lay on average 0.60 eV higher in r²SCAN than in the RPA with G₀W₀'s edge, and 0.42 higher in HSE06 (20 and 14% of G₀W₀'s gap). DD-PBE0's and HISS's differed from the RPA's by 2 and 4% of it (root mean squares).", "lab_check": "No energy or level of this defect in an amorphous film was compared with a measurement, so those and their trends with composition are unchecked. In crystals, the enthalpies of making ZnF₂ and GaF₃ from their metals' oxides and F₂, with O₂ given off, were compared with measured ones, at 298 K and with r²SCAN's harmonic modes. HSE06's were 2.5% off (0.05 eV for each F; a root mean square), within our bar of 0.2 eV, r²SCAN's and DD-PBE0's 3%, and HISS's 6%. In crystalline In₂O₃ and ZnO, r²SCAN's search found no form that traps further electrons. That agrees with measured films of In₂O₃ and (Mg,Zn)O, in which F is a shallow donor, though most of their F gives no carrier. HSE06's gap of amorphous InGaZnO₄ is 21% under measured ones, and DD-PBE0's and HISS's are 8 to 9% over.", "cell": {"atoms": "In36 Ga18 Zn18 O99", "side_Å": 13.19, "film's_density_g/cm³": 6.1}, "site": "cell 5, site 146 (InGaZn), an O that was chosen at random, apart from its cell's others", "that_O_in_the_perfect_film": {"its_metals_(and_how_many_O_each_has)": "Ga at 1.79 Å (4 O), Zn at 1.93 Å (5 O), In at 2.08 Å (6 O)", "Bader_charge_e": -1.3, "electron's_potential_energy_over_the_mean_at_O_eV": 0.4, "atoms_within_3.5_Å_of_it_xyz": "O 0.00 0.00 0.00; Ga -0.89 -1.36 0.75; Zn 1.88 0.23 0.39; In -0.71 1.79 -0.78; O 1.54 2.22 -0.19; O 1.90 -1.97 0.59; O -2.71 -0.98 0.75; O -0.38 -1.79 2.45; O -0.88 -2.91 -0.32; O -0.86 2.85 1.01; O -2.40 0.92 -1.92; O 0.28 2.18 -2.66"}, "cell's_gap_eV": {"r²SCAN": 1.26, "HSE06": 2.34, "DD-PBE0": 3.2, "HISS": 3.25, "HSE06, relaxed": 2.39}, "calculated_static_permittivity_in_the_correction": 13.8, "charges": [{"charge": "+1", "starting_structures": "24", "it_is": "a fluoride ion", "its_anions": [{"atom": "F", "its_metals_(and_how_many_O_each_has)": "Ga at 1.89 Å (4 O), In at 2.18 Å (5 O), Zn at 2.18 Å (4 O)", "Bader_charge_e": -0.78}], "from_the_chosen_site_Å": 0.21, "film's_change": {"furthest_move": "O by 0.46 Å", "bonds_broken": "1 In–O"}, "atoms_within_3.5_Å_xyz": "F 0.00 0.00 0.00; Ga -0.65 -1.48 0.98; In -0.64 1.97 -0.68; Zn 2.07 0.29 0.61; O 1.58 -1.80 0.83; O 1.64 2.13 -0.04; O -2.44 -0.91 0.90; O -2.25 1.00 -1.77; O -0.77 -2.93 -0.17; O -0.67 2.80 1.20; O -0.35 -1.63 2.75; O 0.41 2.23 -2.51", "its_own_atoms'_wavenumbers_cm⁻¹": [485, 294, 144], "formation_energy_eV": {"r²SCAN": -1.24, "HSE06": -1.02, "DD-PBE0": -0.65, "HISS": -0.63, "HSE06, relaxed": -0.99}, "of_which_the_images'_correction_in_r²SCAN_eV": 0.12, "to_add_for_a_free_energy_eV": {"against": "1 bar of F₂ and 0.2 bar of O₂", "100 °C": -0.06, "250 °C": -0.09}}, {"charge": "−1", "starting_structures": "37, of which 30 shared their charge with a band, or had no bond to hold it", "it_is": "a fluoride ion, with two electrons trapped near it", "its_anions": [{"atom": "F", "its_metals_(and_how_many_O_each_has)": "Zn at 2.10 Å (4 O), In at 2.33 Å (5 O), Zn at 2.50 Å (4 O)", "Bader_charge_e": -0.82}], "trapped_electrons": {"of_the_highest_filled_level": "Ga with 3 O has 25% (and gains 0.78 e), In with 5 O has 10% (and gains 0.28 e)", "closest_of_those_metals": "Ga–In at 2.85 Å, against 3.51 in the perfect film"}, "from_the_chosen_site_Å": 1.71, "film's_change": {"furthest_move": "O by 0.72 Å", "move_over_0.5_Å": "1 O"}, "atoms_within_3.5_Å_xyz": "F 0.00 0.00 0.00; Zn 1.11 0.37 1.75; In -1.45 1.66 0.74; Zn 0.48 1.19 -2.14; O -0.56 2.42 -1.12; O 1.75 -0.20 -2.10; O 0.73 2.32 1.34; O 1.06 -1.65 2.11; Ga -1.71 -0.78 2.18; O 2.85 -0.04 1.00; In 0.22 -3.02 0.69; O 0.14 -2.83 -1.39; O -1.70 -2.45 1.12; Ga 1.33 -1.90 -2.36; In 3.24 0.69 -0.86; O -3.24 1.13 -0.45", "its_own_atoms'_wavenumbers_cm⁻¹": [264, 211, 179], "trapped_electrons'_Kohn–Sham_level_from_the_conduction_edge_eV": {"r²SCAN": 0.01, "HSE06": -0.47, "DD-PBE0": -1.23, "HISS": -0.89, "HSE06, relaxed": -0.68}, "formation_energy_eV": {"r²SCAN": 1.61, "HSE06": 1.57, "DD-PBE0": 1.25, "HISS": 1.56, "HSE06, relaxed": 1.53}, "of_which_the_images'_correction_in_r²SCAN_eV": 0.08, "to_add_for_a_free_energy_eV": {"against": "1 bar of F₂ and 0.2 bar of O₂", "100 °C": -0.09}}], "between_the_charges'_forms_in_r²SCAN_Å": {"+1 and −1": 1.6}, "levels_from_the_conduction_edge_eV": {"(+1/−1)": {"r²SCAN": 1.43, "HSE06": 1.3, "DD-PBE0": 0.95, "HISS": 1.09, "HSE06, relaxed": 1.26}}, "stablest_of_these_charges_at_the_conduction_edge,_before_any_hop": {"r²SCAN": "+1", "HSE06": "+1", "DD-PBE0": "+1", "HISS": "+1", "HSE06, relaxed": "+1"}, "those_methods_agree_on_it": true, "formation_energy_of_this_site's_bare_vacancy,_before_any_settling_elsewhere,_by_charge_eV": {"+2": {"r²SCAN": 3.62, "HSE06": 3.9, "DD-PBE0": 4.69, "HISS": 5.09, "HSE06, relaxed": 3.94}, "0": {"r²SCAN": 3.73, "HSE06": 3.6, "DD-PBE0": 3.66, "HISS": 4.13, "HSE06, relaxed": 3.6}}, "energy_of_filling_it_from_½F₂,_with_electrons_at_the_conduction_edge_eV": {"from charge 0 to +1": {"r²SCAN": -4.97, "HSE06": -4.62, "DD-PBE0": -4.31, "HISS": -4.76, "HSE06, relaxed": -4.59}, "from charge +2 to +1": {"r²SCAN": -4.86, "HSE06": -4.92, "DD-PBE0": -5.34, "HISS": -5.72, "HSE06, relaxed": -4.92}}, "if_it_parts_into_that_vacancy_and_a_distant_ion": {"added_ions_compared_in_this_cell": 2, "formation_energy_of_the_lowest_at_−1_eV": {"r²SCAN": -3.33, "HSE06": -3.23, "DD-PBE0": -3.61, "HISS": -3.71, "HSE06, relaxed": -3.26}, "its_sum_with_the_neutral_vacancy's_eV": {"r²SCAN": 0.4, "HSE06": 0.37, "DD-PBE0": 0.04, "HISS": 0.42, "HSE06, relaxed": 0.34}, "that_sum_over_the_searched_form_at_−1_eV": {"r²SCAN": -1.21, "HSE06": -1.21, "DD-PBE0": -1.2, "HISS": -1.15, "HSE06, relaxed": -1.19}, "level_(+1/−1)_with_that_sum,_from_the_conduction_edge_eV": {"r²SCAN": 0.82, "HSE06": 0.69, "DD-PBE0": 0.35, "HISS": 0.52, "HSE06, relaxed": 0.66}}, "notes": ["At charge −1, in r²SCAN, the highest filled level lies over the conduction edge or within 0.3 eV of it, so in a larger cell the band may take its electrons.", "In r²SCAN, HSE06, DD-PBE0, HISS and relaxed HSE06 it's a shallow donor here, unless the ion can leave its site behind, and this form at −1 is at most metastable."], "note_on_the_runs": "A run of rough relaxations has up to four, with the time of all and the steps of the longest.", "run_times": ["rough r²SCAN relaxations of a search, in our DFT code, 22 runs (171 atoms): 84 to 1,853 s each on 4 vCPUs (AMD EPYC, Intel Xeon).", "relaxations with a learned potential, and not DFT (171 atoms): 6 s on one shared H100.", "r²SCAN relaxation and single point, in our DFT code, 3 runs (171 atoms): 189 to 724 s each on 8 vCPUs (AMD EPYC, Intel Xeon).", "single points in HSE06, DD-PBE0, HISS, with the search for lower states, in our DFT code, 3 runs (171 atoms): 45 to 52 s each on one H100.", "HSE06 relaxation and single point, in our DFT code, 2 runs (171 atoms): 28 to 37 s each on one H100.", "r²SCAN force constants by finite differences, in our DFT code, 3 runs (171 atoms): 255 to 602 s each on 8 vCPUs (AMD EPYC, Intel Xeon).", "the molecule F₂ in each method, with its modes, in our DFT code (2 atoms): 270 s on 8 vCPUs (AMD EPYC).", "the molecule O₂ in each method, in our DFT code (2 atoms): 291 s on 8 vCPUs (AMD EPYC).", "rough r²SCAN relaxations of a search, in our DFT code (171 atoms): 49 s on 8 vCPUs (AMD EPYC).", "HSE06 relaxation and single point, in our DFT code (171 atoms): 23 s on one H200.", "single points in r²SCAN, HSE06, DD-PBE0, HISS, with the search for lower states, in our DFT code (171 atoms): 144 s on one H200.", "single points in HSE06, with the search for lower states, in our DFT code (171 atoms): 37 s on one H200."]}